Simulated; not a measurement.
{"formula": "NbSbO4", "space_group": "Pna2_1", "property": "point defect", "of": {"defect": "Ni on Nb's site"}, "method": {"name": "r²SCAN supercell at one k-point, searched from several starting structures in PBEsol, relaxed in VASP, given its energies by single points in our DFT code, corrected for its size, and set against HSE06's band edges", "program": "VASP 6.6.1 for the supercells' structures, with our DFT code for their energies, our DFT code for the band edges and the permittivity, and pydefect 0.10.1 for the correction", "known_error": "Twenty-nine levels of Ti to Cu, nearly all in tetrahedral semiconductors, were 0.2 eV from measured ones on average, but both in gaps of over 3.5 eV were 0.8 too high; formation energies were 0.5 eV off for Schottky and Frenkel pairs, nearly all in halides, and a like calculation of neutral oxygen vacancies was 0.8 eV off. All those tests but the oxygen vacancies' had VASP's energies for the supercells, and not our DFT code's. The cells weren't relaxed again in our DFT code, which would usually change the energies only slightly. A capture's relaxation and emission peak are more sensitive to that."}, "notes": ["Charges from −1 to −4 were calculated, in a supercell of 96 atoms whose images lie 11.1 Å apart. There, at one mean-value k-point, away from Γ, VASP relaxed 21 defect structures with PBEsol, and then, with r²SCAN, the best at each charge that the defect held. A relaxation stops, often at its first step in the second functional, once it is predicted to gain under 4 meV more in the first or 8 meV in the second, and that gain is counted. One that runs out of steps may have up to 50 meV left. The size correction (after Kumagai and Oba) uses a static permittivity of 28 to 127 by axis.", "Only the nearest neighbours are listed, so longer bonds may be left out. In such a compound of Nb, HSE06's gap may be too wide as well as too narrow, and the levels' depths err with it. The edges' error also passes into the formation energies of charged states, and of those with a shallow or localised carrier.", "The remaining notes are on the crystal's structure and ground state.", "The gap in r²SCAN is typically 20 to 30% too narrow, by our tests."], "caution": "Some of these results are doubtful; see the notes after them.", "structure": {"cell": {"a": 5.567, "b": 4.93, "c": 11.915}, "sites": [["Nb", "4a", 0.1066, 0.014, 0], ["Sb", "4a", 0.0405, 0.4521, 0.253], ["O", "4a", 0.0768, 0.7025, 0.4361], ["O", "4a", 0.138, 0.2188, 0.5373], ["O", "4a", 0.1474, 0.8343, 0.8359], ["O", "4a", 0.1729, 0.1667, 0.1462]], "relaxed_in": "r²SCAN", "starting_structure": "a measured one from the Crystallography Open Database"}, "values": {"host_band_gap_eV": 3.73, "stable_charges": [-1, -3], "further_charges_may_be_stable": true, "transition_levels": [{"charges": "-1/-3", "above_valence_band_eV": 0.89, "below_conduction_band_eV": 2.84}], "formation_energy_with_fermi_level_at_valence_band_top_eV": {"-1": 5.71, "-2": 6.67, "-3": 7.48}, "formation_energy_with_fermi_level_in_mid_gap_eV": 1.89, "growth_for_these_energies": {"favours_the_defect": "most", "chemical_potentials_from_elements_at_0_K_eV": {"Ni": -0.98, "Nb": -5.71}, "in_equilibrium_with": ["solid NiNb₂O₆ from the Materials Project", "solid NiSb₂O₆ from the Materials Project"]}, "unpaired_electrons": {"-1": 0, "-3": 2}, "capture_of_a_carrier": {"charge_before": -2, "captures": "electron", "zero_phonon_line_eV": 2.91, "relaxation_energy_eV": 0.51, "mean_phonon_energy_meV": 66, "huang_rhys_factor": null, "classical_barrier_to_nonradiative_capture_eV": null, "emission_peak_if_radiative_eV": 2.4, "emission_width_at_300_K_eV": 0.47}}, "ground_state": {"method": "r²SCAN", "program": "our DFT code", "energy_above_hull_meV_per_atom": 0, "magnetic_order": "none"}, "notes_on_the_results": {"notes": ["Aligned by the mean electrostatic potential, HSE06's valence-band top lies 0.42 eV below r²SCAN's, and its conduction-band bottom 0.38 eV above r²SCAN's, whose gap is 2.92 eV with the supercell's settings. These values leave out spin–orbit coupling, which narrows the ground state's gap by 0.02 eV. Unless it is said below, a deep level stays put while those edges move, so its depth changes by that edge's shift.", "The formation energies and levels are from single points in our DFT code with r²SCAN, at the same k-point, on the structures that VASP relaxed: the perfect cell's and the defect's at charges of −1, −2 and −3, and also as the trapped hole distorts it. The elements' energies are our DFT code's too, as the chemical potentials are. The structures, the spins, the orbitals that decide which states count and the relaxation that follows a capture are VASP's. So are r²SCAN's own gap and band edges above, and the energy by which the perfect crystal traps a carrier, which therefore compares only roughly with the energies here.", "The level (−1/−3) takes more than one electron at once, but there the charge −2 lies 0.07 eV higher, so near that a negative U isn't shown. It isn't known whether the defect can turn positive.", "At a charge of −3, with two unpaired electrons and 85% of the atoms' spin on one Ni, it has 6 O at 1.98 to 2.11 Å, where Nb had 6 O at 1.84 to 2.16 Å. At a charge of −1, it has 6 O at 1.88 to 1.94 Å, where Nb had 6 O at 1.84 to 2.16 Å. At a charge of 0 the defect has the localised hole. 25% of its orbital is on one Sb, with 34% in all on three O nearby. The Sb's 4 bonds to O, of 2.01 to 2.29 Å, shorten by between 0.03 and 0.16 Å.", "At a charge of −2 the defect can capture an electron from the conduction-band bottom, which frees 2.91 eV. The atoms then move, by 1.6 amu^½ Å in mass-weighted distance, and give 0.51 eV to phonons, so the emission peaks at 2.40 eV. Of that relaxation, 0.28 eV is the correction for the cell's size, mostly for the ions' polarisation beyond it. The motion and its forces are only those within the cell. By the forces that set off that motion, the phonons' mean energy is 66 meV. That makes the band 0.43 eV wide at half its height in the cold, and 0.47 eV at 300 K. The classical barrier to capture and the Huang–Rhys factor are too sensitive to the small forces that were left on the initial structure to be given. Any error in HSE06's gap passes into these energies. This capture is at the level (−2/−3), 0.82 eV above the valence-band top and 2.91 eV below the conduction-band bottom. That isn't among the levels above, since the state at a charge of −2 misses being stable by 0.07 eV where it comes nearest. In that state, with three unpaired electrons and 65% of the atoms' spin on one Ni, it has 6 O at 1.98 to 2.08 Å, where Nb had 6 O at 1.84 to 2.16 Å. Stiff modes rule the phonons' mean energy, so a Huang–Rhys factor made from it would be a lower bound. This isn't the light of a transition within Ni's own d or f shells, which wasn't calculated. The electron is taken from its band's edge, though by this method it first traps itself in this crystal, by 0.38 eV, which would lower the zero-phonon line by as much. In our tests in GaN, this method's emission peaks were 0.15 to 0.9 eV too low.", "At a charge of −2 at least one starting structure didn't settle, or rearranged the whole cell, and is left out. Where Ni has a partly filled d or f shell, its levels are less sure, since r²SCAN misplaces such a shell. No run was made at a positive charge, since the search stops where PBEsol shows no level of the defect's own for more holes, so such a state isn't ruled out. Not every starting structure settled in the search for a distortion that traps a hole at a charge of −1, so a lower state at a charge of 0 may have been missed.", "These further numbers aren't settled. At a charge of 0 the search for a trapped hole found one that is bound by 0.51 eV, but its level reached the gap's other edge, where this method can't follow it. The distortion that traps the hole costs 0.68 eV, so that its light would peak at 2.54 eV.", "A hole traps itself beside it by 0.50 eV, and in the perfect crystal by 0.43 eV, both by VASP, so the defect hardly binds it, and the energy and levels at a charge of 0 aren't counted.", "These numbers aren't settled, and are only for information. With the Fermi level at the valence-band top, the formation energy came out at 5.23 eV at a charge of 0. A localised carrier's energy is from an orbital of the distorted cell without it, and moves with its band edge from r²SCAN to HSE06. Counted from the valence-band top, the runs put the level (0/−1) at 0.48 eV.", "O₂ is taken as no richer than at 1000 K and 1 bar, and all else is at 0 K. With the Fermi level less than 1.23 eV below the conduction-band bottom its energy is below zero, so it would form until it had pushed the Fermi level back."]}, "run_times": {"this_property": ["Our DFT code, r²SCAN single point (24 atoms, 24 k-points): 15 s on 4 vCPUs (AMD EPYC).", "Our DFT code, HSE06 single point (24 atoms, 24 k-points): 84 s on 16 vCPUs (AMD EPYC).", "Our DFT code, HSE06 single point with band energies (24 atoms, 24 k-points, bands at 1 k-point): 95 s on 16 vCPUs (AMD EPYC).", "Our DFT code, r²SCAN single point with band energies (24 atoms, 64 k-points, bands at 4 k-points): 27 s on 4 vCPUs (AMD EPYC).", "Our DFT code, r²SCAN DFPT Γ-point phonons, permittivity and Born charges with their ground state (24 atoms, 24 k-points, further k-points of its own for the field's response): 3.2 min on 16 vCPUs (Intel Xeon).", "Our DFT code, r²SCAN DFPT Γ-point phonons with their ground state (24 atoms, 120 k-points): 7.3 min on 16 vCPUs (Intel Xeon).", "pydefect, finite-size charge corrections, 37 runs: 2 to 5 s each on 4 vCPUs (AMD EPYC), summing to 1.8 min.", "Our DFT code, r²SCAN single point, 5 runs (96 atoms, 1 k-point): from 29 s (charged cell) to 3.4 min (spin-polarised, charged cell) on 4 vCPUs (Intel Xeon), summing to 8.8 min.", "Our DFT code, r²SCAN single point with band energies (24 atoms, 64 k-points, bands at 14 k-points): 46 s on 4 vCPUs (Intel Xeon).", "Its runs, timed or not, include those on the perfect crystal, and any on an element, but not those behind its hull of competing phases."]}}